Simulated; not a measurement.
{"formula": "Ge2SiS4", "space_group": "P2_1/c", "property": "point defect", "of": {"defect": "interstitial H"}, "method": {"name": "DD-RSH-CAM supercell at one k-point, with the atoms held where r²SCAN+rVV10 left them after a search in PBEsol, and corrected for its size", "program": "VASP 6.6.1, with our DFT code for the band gap and the permittivities, and pydefect 0.10.1 for the correction", "known_error": "Hydrogen's levels were 0.13 eV from measured ones on average in eight semiconductors, though in wide gaps it came out deep where a shallow state is also seen."}, "notes": ["Charges from +1 to −1 were calculated, in a supercell of 56 atoms whose images lie 10.9 Å apart. There, at one mean-value k-point, away from Γ, VASP relaxed twelve defect structures with PBEsol, and then, with r²SCAN+rVV10, the best at each charge that the defect held. A relaxation stops, often at its first step in the second functional, once it is predicted to gain under 4 meV more in the first or 8 meV in the second, and that gain is counted. One that runs out of steps may have up to 50 meV left. The size correction (after Kumagai and Oba) uses a static permittivity of 11.1 to 12.5 by axis.", "VASP then ran DD-RSH-CAM on four of the defect's structures and on the perfect cell, with the atoms held. Those are the states that were stable in r²SCAN or might become so, and the hybrid hasn't tested any other charge. The valence-band top is the perfect cell's highest level, moved by r²SCAN's step from its k-point to the true top, and the gap of 3.4 eV is DD-RSH-CAM's by our DFT code. DD-RSH-CAM's share of exact exchange falls from 100% at short range to 16% at long range, which is the inverse of the crystal's electronic permittivity, and is half way between at 0.4 Å.", "Only its likeliest places were calculated, so a lower one may have been missed. Only the nearest neighbours are listed, so longer bonds may be left out.", "The remaining notes are on the crystal's structure and ground state.", "The gap in r²SCAN+rVV10 is typically 20 to 30% too narrow, by our tests."], "structure": {"cell": {"a": 8.015, "b": 8.38, "c": 10.923, "beta": 117.37}, "sites": [["Ge", "4e", 0.0347, 0.1679, 0.2803], ["Ge", "4e", 0.4754, 0.747, 0.9026], ["Si", "4e", 0.1997, 0.7179, 0.5298], ["S", "4e", 0.0659, 0.1902, 0.6043], ["S", "4e", 0.1939, 0.6237, 0.7101], ["S", "4e", 0.2487, 0.5411, 0.4064], ["S", "4e", 0.4319, 0.6296, 0.0857]], "relaxed_in": "r²SCAN+rVV10", "starting_structure": "a guess, made by putting other elements into another crystal's structure, and relaxing or resizing it with learned potentials"}, "values": {"host_band_gap_eV": 3.39, "stable_charges": [1, -1], "transition_levels": [{"charges": "+1/-1", "above_valence_band_eV": 1.79, "below_conduction_band_eV": 1.6}]}, "ground_state": {"method": "r²SCAN+rVV10", "program": "our DFT code", "energy_above_hull_meV_per_atom": 56, "magnetic_order": "none"}, "notes_on_the_results": {"notes": ["As the Fermi level rises through the gap, the defect's charge goes from +1 to −1. (+1/−1) lies 1.79 eV above the valence-band top and 1.60 eV below the conduction-band bottom. It takes more than one electron at once (negative U), and there the charge 0 lies 0.55 eV higher.", "Counting from the valence-band top, the study from r²SCAN+rVV10's energies, in HSE06's gap of 3.0 eV, has (+1/−1) at 1.46 eV. That puts (+1/−1) 1.58 eV below HSE06's conduction-band bottom.", "At a charge of +1, it has 1 S at 1.35 Å. At a charge of −1, it has 1 Ge at 1.62 Å, and one Ge atom has moved 1.3 Å towards it."]}, "run_times": {"this_property": ["Our DFT code, r²SCAN DFPT permittivity and Born charges with their ground state (28 atoms, 24 k-points, further k-points of its own for the field's response): 54 s on 16 vCPUs (AMD EPYC).", "Our DFT code, RPA@r²SCAN dielectric matrix at one q-point with its ground state (28 atoms, 1 k-point, 2,718 empty bands, 100 eV screening cutoff): 83 s on 16 vCPUs (AMD EPYC).", "Our DFT code, DD-RSH-CAM single point (28 atoms, 20 k-points): 2.9 min on 32 vCPUs (AMD EPYC).", "Our DFT code, DD-RSH-CAM's screened stand-in single point with band energies (28 atoms, 20 k-points, bands at 3 k-points): 4.5 min on 32 vCPUs (AMD EPYC).", "Our DFT code, r²SCAN single point (28 atoms, 16 k-points): 12 s on 4 vCPUs (AMD EPYC).", "Our DFT code, r²SCAN single point (28 atoms, 60 k-points): 12 s on 16 vCPUs (AMD EPYC).", "Our DFT code, r²SCAN single point with band energies, 3 runs (28 atoms, 16 k-points): from 14 s (bands at 34 k-points) to 20 s (bands at 50 k-points) on 16 vCPUs (AMD EPYC), summing to 51 s.", "Our DFT code, HSE06 single point with band energies (28 atoms, 20 k-points, bands at 3 k-points): 3.9 min on 32 vCPUs (AMD EPYC).", "Our DFT code, r²SCAN single point with band energies (28 atoms, 30 k-points, bands at 4 k-points): 8 s on 16 vCPUs (AMD EPYC).", "Our DFT code, r²SCAN DFPT Γ-point phonons, permittivity and Born charges with their ground state (28 atoms, 24 k-points, further k-points of its own for the field's response): 1.9 min on 16 vCPUs (AMD EPYC).", "pydefect, finite-size charge corrections, 17 runs: 2 to 4 s each on 4 vCPUs, summing to 37 s.", "Its runs, timed or not, include those on the perfect crystal, and the semilocal search for the defect's structures."]}}